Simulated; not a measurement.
{"formula": "Li3CuV4O12", "space_group": "C2", "property": "effective masses", "method": {"name": "r²SCAN without spin–orbit coupling or phonons, as the bare bands' conductivity masses, averaged over each edge's carriers at 300 K", "program": "The DFT code and BoltzTraP2 26.3.1"}, "notes": ["A carrier's mass is the harmonic mean over directions.", "The distance to the next band is the least at one k-point, among the states within 0.1 eV of the edge.", "Coordinates of k are in the reciprocal axes of the conventional cell.", "The remaining notes are on the crystal's structure and ground state.", "r²SCAN binds monovalent Cu in oxides too weakly against divalent Cu and the metal, by about 0.1 eV for each Cu atom in our test against measurement. So it makes Cu₂O unstable against CuO and Cu, though the real one is stable.", "r²SCAN puts Cu's and Ag's filled d levels too high, so such a compound's gap is typically 0.8 to 1.5 eV too narrow, and can close."], "caution": "Some of these results are doubtful; see the notes after them.", "values": {"electron_mass_mₑ": 3.5, "electron_masses_by_direction_mₑ": {"at 7° from c": 2.1, "at 7° from the normal to the bc plane": 5.1, "along b": 5.3}, "electron_density_of_states_mass_mₑ": 4.7, "effective_density_of_conduction_states_at_300_K_per_cm3": 2.6e+20, "conduction_bottom_at": "near k = (0.77, 0, −0.21)", "distance_to_the_next_conduction_band_eV": 0.02, "hole_mass_mₑ": 9.4, "hole_masses_by_direction_mₑ": {"at 4° from a": 6.7, "along b": 7.7, "at 4° from the normal to the ab plane": 25}, "hole_density_of_states_mass_mₑ": 8.7, "effective_density_of_valence_states_at_300_K_per_cm3": 6.4e+20, "valence_top_at": "zone-boundary point k = (0, 1, 0)", "distance_to_the_next_valence_band_eV": 0.36}, "structure": {"cell": {"a": 10.424, "b": 9.877, "c": 5.587, "beta": 116.1}, "sites": [["Li", "2a", 0, 0.0361, 0], ["Li", "2a", 0, 0.3885, 0], ["Li", "2b", 0, 1, 0.5], ["Cu", "2b", 0, 0.3393, 0.5], ["V", "4c", 0.1948, 0.7832, 0.9905], ["V", "4c", 0.1964, 0.6035, 0.491], ["O", "4c", 0.121, 0.4546, 0.3671], ["O", "4c", 0.1184, 0.9299, 0.8656], ["O", "4c", 0.1265, 0.2988, 0.8673], ["O", "4c", 0.1272, 0.0919, 0.3744], ["O", "4c", 0.1424, 0.7278, 0.2358], ["O", "4c", 0.1441, 0.6577, 0.7382]], "relaxed_in": "r²SCAN", "starting_structure": "a calculated one from the Alexandria database"}, "ground_state": {"method": "r²SCAN", "program": "dft", "energy_above_hull_meV_per_atom": 5, "magnetic_order": "none"}, "notes_on_the_results": {"notes": ["The gap of these bands, 1.07 eV, is well under HSE06's with spin–orbit coupling, 1.92, so their edges may be other states than the real ones, or have other shapes.", "The remaining notes are on the crystal's structure and ground state.", "The crystal's relaxation moved far from the starting structure."], "on_the_method": {"known_error": "We have no test on bands as narrow as its electrons' and holes', whose masses depend strongly on the functional, and whose real carriers often hop as small polarons."}}, "run_times": {"this_property": ["r²SCAN single point with band energies, 4 runs (20 atoms, 36 k-points): from 19 s (bands at 72 k-points) to 39 s (bands at 320 k-points) on 16 vCPUs (Intel Xeon), summing to 1.9 min.", "r²SCAN single point with band energies, 2 runs (20 atoms, 36 k-points): 16 s (bands at 2 k-points) and 23 s (bands at 14 k-points) on 4 vCPUs (Intel Xeon).", "BoltzTraP2, band interpolation and Boltzmann transport (20 atoms, 6 bands, 332 irreducible k-points): 6 s on 4 vCPUs (AMD EPYC).", "Together these used 33 vCPU-minutes."]}}